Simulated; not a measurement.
{"formula": "NiTa2O6", "space_group": "P4_2/mnm", "property": "the electronic and static permittivities, Born charges and optical vibrations at Γ", "method": {"name": "the dielectric response, starting from the crystal as relaxed in PBE", "program": "our DFT code", "run_in": "PBE", "as_run": ["Our DFT code calculated the response to a field and the vibrations at Γ by perturbation theory in PBE, for the relaxed crystal, in its magnetic order and averaged over that order's domains."], "by_quantity": ["birefringence: PBE, of the electrons alone, at long wavelengths; in size", "refractive index: PBE, of the electrons alone, at long wavelengths"], "in_general": "Perturbation theory gives the electronic permittivity and, except in most magnets, the Born charges. Where it can't take the ground state's functional, another stands in. Harmonic vibrations give the ions' part. Against measurements, r²SCAN's electronic permittivity was typically 5% off (HSE06's 2%), at worst 31% high or 66% low, and the top frequency 3%. Across 120 crystals, r²SCAN's static permittivity was typically 4% off below 20, and 21% above. Our DFT code gives the electrons' response and force constants. A repeat uses VASP. Our own scripts take slopes where runs give only forces or Berry phases, impose symmetry and sum rules, find the modes, and apply Gonze and Lee's formulas.", "caveats": ["In our tests r²SCAN's ε∞ was 7% above measurement in GaAs, but 29% in Cu₂O, whose band edge has d states."]}, "notes": ["Our DFT code calculated the response to a field and the vibrations at Γ by perturbation theory in PBE, for the relaxed crystal, in its magnetic order and averaged over that order's domains."], "caution": "Some of these results are doubtful; see the notes after them.", "structure": {"cell": {"a": 4.783, "c": 9.107}, "sites": [["Ni", "2a", 0, 0, 0], ["Ta", "4e", 0, 0, 0.3306], ["O", "4f", 0.3099, 0.3099, 0], ["O", "8j", 0.2968, 0.2968, 0.326]], "relaxed_in": "PBE", "starting_structure": "a measured one from the Crystallography Open Database"}, "values": {"electronic_permittivity": 6.59, "static_permittivity": 34.0, "refractive_index": 2.567, "birefringence": 0.07, "lowest_optical_vibration_at_Γ_in_cm⁻¹": 29, "highest_vibration_at_Γ_without_the_longitudinal_shift_in_cm⁻¹": 839, "highest_vibration_at_Γ_with_the_longitudinal_shift_in_cm⁻¹": 839}, "notes_on_the_results": {"notes": ["Electronic permittivity ε∞, with the ions held: 6.47 in the plane of a and b and 6.83 along c, with a mean of 6.59. Well below the gap and above the vibrations, the mean gives a refractive index of 2.567, and the birefringence is 0.070, with the higher index for a field along c. In PBE, whose gaps are usually too narrow, the least direct gap is only 1.49 eV, so the index and the figures that follow from it may be too large. In our tests r²SCAN's ε∞ was 7% above measurement in GaAs, but 29% in Cu₂O, whose band edge has d states.", "Born charges in e, as means over directions: Ni +2.10 (principal values +1.68, +2.16 and +2.46), Ta +7.52 (principal values +6.13, +8.14 and +8.29), O1 −2.73 (principal values −4.05, −2.98 and −1.17), O2 −2.92 (principal values −5.26, −2.29 and −1.21).", "Static permittivity, with the ions free and the cell held: 31.1 in the plane of a and b and 39.9 along c, with a mean of 34.0. Of the 27.5 that the ions add to the mean, 9.50 comes from the vibration at 260 cm⁻¹ (kinetic energy 75% O and 17% Ni), 6.18 from that at 215 cm⁻¹ (43% Ta, 35% Ni and 22% O) and 5.44 from that at 239 cm⁻¹ (64% O, 24% Ni and 12% Ta). The lowest vibration that adds 0.1 or more is at 178 cm⁻¹ (72% Ni and 21% Ta), and adds 1.53. The polar vibrations' mean frequency, weighted by what each adds and taken over inverse squares, is 244 cm⁻¹.", "Optical vibrations at Γ, without the longitudinal shift, run from 29 to 839 cm⁻¹, and number 51. The lowest one's kinetic energy is 99% Ta, and the highest one's 98% O. With the field that a long polar wave brings, the polar vibrations reach 826 cm⁻¹ at most, so the highest frequency is still the 839 of one that isn't polar."], "on_the_method": {"caveats": ["In PBE, whose gaps are usually too narrow, the least direct gap is only 1.49 eV, so the index and the figures that follow from it may be too large."]}}, "run_times": {"this_calculation": ["Our DFT code, PBE DFPT Γ-point phonons, permittivity and Born charges with their ground state (36 atoms, 60 k-points, 240-point k-mesh for the field's response in a reduced basis, spin-polarised): 79 min on 16 vCPUs (AMD EPYC)."]}}